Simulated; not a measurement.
{"formula": "Hf3NbAl8", "space_group": "R3m", "property": "surface energy and work function", "of": {"face": "(1 0 -1 1)", "terminations": ["Al, with Hf at 0.83 Å, 3 Al at 1.11 Å, Hf at 1.39 Å, Al at 2.22 Å and Nb at 3.06 Å beneath it as cut", "Hf, with 3 Al at 0.27 Å and Nb at 0.55 Å beneath it as cut"]}, "method": {"name": "r²SCAN on a slab", "program": "dft", "known_error": "In our r²SCAN tests, work functions were 0.2 eV too low on average and up to 0.7 (37 faces of 16 crystals), and five elements' mean surface energies within 21% of measurement; compounds' are untested."}, "notes": ["The surface stress is rough: in our test on one face of a metal, it went from 0.8 to 1.9 N/m with the mesh and the thickness.", "The cut breaks 24.3 Hf–Al (3.04 to 3.10 Å), 15.5 Al–Al (2.60 to 2.61 Å), 8.9 Nb–Al (3.05 to 3.06 Å), 4.4 Hf–Hf (3.21 Å) and 2.2 Hf–Nb (3.19 Å) bonds per nm², for the two new faces together.", "The slab's two sides differ, so its energy and stress are their means, and any pair of numbers is in the order of the terminations.", "The slab is bare and stoichiometric. A learned potential (PET-OMat) chose its cut and starting positions, from which r²SCAN relaxed it, with its middle held. A reconstruction may have been missed, and no other thickness was tried.", "The values leave out spin–orbit coupling."], "values": {"mean_surface_energy_J_per_m2": 1.68, "work_function_eV": [4.09, 4.1], "mean_tensile_surface_stress_averaged_over_directions_N_per_m": 2.5, "outer_atoms_move_out_from_slab_middle_A": [{"Al": -0.03}, {"Hf": -0.1}]}, "structure": {"cell": {"a": 5.218, "c": 25.581}, "sites": [["Hf", "3a", 0, 0, 0], ["Hf", "3a", 0, 0, 0.126], ["Hf", "3a", 0, 0, 0.5024], ["Nb", "3a", 0, 0, 0.6255], ["Al", "3a", 0, 0, 0.3134], ["Al", "3a", 0, 0, 0.8137], ["Al", "9b", 0.1664, 0.8336, 0.8971], ["Al", "9b", 0.1665, 0.8335, 0.3964]], "relaxed_in": "r²SCAN", "starting_structure": "a calculated one from the Alexandria database", "slab": {"atoms": 36, "thickness_A": 13.4, "surface_cell": {"a": 5.22, "b": 9.04, "gamma": 106.8}}}, "ground_state": {"method": "r²SCAN", "program": "dft", "energy_above_hull_meV_per_atom": 32, "magnetic_order": "none"}, "notes_on_the_results": {"notes": ["Another cut of this face gives 1.7 J/m², as the mean of its two sides."]}, "run_times": {"this_property": ["The learned potential PET-OMat, first guess at the structure, which DFT may not use (12 atoms): 7 s on 4 vCPUs (AMD EPYC).", "The learned potential PET-OMat, screening and relaxations of candidate slabs, 3 runs (at most 112 atoms): from 52 s (1 face) to 3.2 min (12 faces) on 16 vCPUs, summing to 5.7 min.", "r²SCAN relaxation in a fixed cell, 6 runs (cell with vacuum): from 20 s (24 atoms, 49 k-points, 5 steps) to 3.3 min (72 atoms, 16 k-points, 5 steps) on 16 vCPUs (Intel Xeon), summing to 7.8 min.", "r²SCAN single point, 10 runs: from 21 s (24 atoms, 121 k-points, cell with vacuum) to 3.5 min (72 atoms, 36 k-points, cell with vacuum) on 16 vCPUs, summing to 13 min.", "Together these used 7.1 vCPU-hours.", "These runs were for 6 cuts of its faces together."]}}